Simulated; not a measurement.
{"formula": "WMo2MnB4", "space_group": "Amm2", "property": "Bader charges", "method": {"name": "r²SCAN, with Bader's analysis of the density", "program": "our DFT code", "known_error": "In our tests on over 100 crystals, our DFT code's and VASP's mean charges of an element differed by 0.01 e in the median, and by about 0.3 e at most, in perchlorates, where our DFT code's match a calculation with all the electrons."}, "notes": ["Sites are numbered by element in the order of the structure's list, and are given only where an element's atoms differ by 0.05 e or more.", "A Bader charge is not an oxidation state: in a salt it's usually smaller, and in an alloy it also counts how the atoms share the space.", "Our own script averages the atoms' charges, and gives any maximum of the density on a bond between two like atoms of a non-metal or metalloid to those atoms.", "Electrons between the atoms, as in an electride, count as an atom's unless the density has a maximum there.", "The values leave out spin–orbit coupling.", "The remaining notes are on the crystal's structure and ground state.", "r²SCAN can give a metal moments that are too large, or that the real one lacks, and can choose the wrong order."], "values": {"mean_charges_e": {"W": 0.85, "Mo": 0.75, "Mn": 0.73, "B": -0.77}, "charges_of_unlike_sites_e": {"B1": -0.82, "B2": -0.73, "B3": -0.76}, "mean_basin_volumes_Å3": {"W": 12.9, "Mo": 12.5, "Mn": 9.4, "B": 8.1}}, "structure": {"cell": {"a": 6.083, "b": 3.145, "c": 8.334}, "sites": [["W", "2a", 0, 0, 0], ["Mo", "4c", 0.2541, 0, 0.2884], ["Mn", "2b", 0.5, 0, 0.0025], ["B", "2a", 0, 0, 0.7053], ["B", "2b", 0.5, 0, 0.6992], ["B", "4c", 0.2559, 0, 0.5791]], "relaxed_in": "r²SCAN", "starting_structure": "a calculated one, made by putting other elements into a structure from the Materials Project or the Crystallography Open Database and relaxing it with the learned potential PET-OMat"}, "ground_state": {"method": "r²SCAN", "program": "our DFT code", "energy_above_hull_meV_per_atom": 24, "magnetic_order": "ferromagnetic"}, "run_times": {"this_property": ["Our DFT code, r²SCAN single point with Bader charges (8 atoms, 1,152 k-points, spin-polarised): 41 s on 16 vCPUs (AMD EPYC)."]}}